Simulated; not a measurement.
{"formula": "YPtAu2", "space_group": "I-4m2", "property": "orbital make-up of the electronic states", "method": {"name": "r²SCAN, with Löwdin's projections of the states", "program": "our DFT code", "known_error": "In our tests on 61 crystals, our DFT code and VASP agreed within 0.05 eV on a centre and 1 point on a share nine times in ten, but another choice of orbitals often changes a share by 10 to 60% of itself, and typically moves a centre by 0.1 eV, or by 0.3 for an early metal's d and 0.7 for a metal's p."}, "notes": ["Our DFT code projects the states on free atoms' orbitals, made orthogonal by Löwdin's method, and our own script averages over energy, so counts and shares are approximate.", "A shell's centre is the mean energy of the middle 80% of its filled states, over all its element's atoms, and its marks are the means around their 10% and 90% points. Its count includes its share of the bonds, so a formally empty shell has one too.", "Energies are from the Fermi level, and states are counted down to −12 eV, or −17 for Y 4d. A shell may have gaps between its marks, so its centre is a mean and needn't be a level. Weight in a distant band can pull a mark far out, and the centre too.", "Densities of states are of both spins, and are converged to about 5%, except beside narrow peaks and in dips. Those at the Fermi level are averaged over about 0.1 eV, so beside a steep edge they take in its tail.", "The d shell of Y is wide enough to take in part of the neighbours' states, so its weight in the filled states and at the Fermi level can be too high.", "These states are calculated without spin–orbit coupling, which would split Au 5d and Pt 5d."], "caution": "Some of these results are doubtful; see the notes after them.", "values": {"filled_shells": {"Y 4d": {"electrons_per_atom": 2.2, "centre_eV": -3.62, "lower_mark_eV": -6.6, "upper_mark_eV": -0.6}, "Pt 5d": {"electrons_per_atom": 9.1, "centre_eV": -3.11, "lower_mark_eV": -5.5, "upper_mark_eV": -2.0}, "Au 5d": {"electrons_per_atom": 9.6, "centre_eV": -5.15, "lower_mark_eV": -6.4, "upper_mark_eV": -3.2}}, "states_at_the_fermi_level_per_eV_per_atom": 0.27, "mean_states_per_eV_per_atom_in_ranges_from_the_fermi_level": {"−1.5 to 0 eV": 0.27, "−0.3 to 0 eV": 0.26, "0 to 0.3 eV": 0.39, "0 to 1.5 eV": 0.46}, "shares_at_the_fermi_level_percent": {"Y 4d": 35, "Pt 5d": 11, "Au 5d": 8, "the rest": 46}, "states_at_the_fermi_level_per_eV_per_atom_of_its_element": {"Y 4d": 0.38, "Pt 5d": 0.12, "Au 5d": 0.045}}, "structure": {"cell": {"a": 4.158, "c": 8.653}, "sites": [["Y", "2a", 0, 0, 0], ["Pt", "2c", 0, 0.5, 0.25], ["Au", "2b", 0, 0, 0.5], ["Au", "2d", 0, 0.5, 0.75]], "relaxed_in": "r²SCAN", "starting_structure": "a calculated one from the Alexandria database"}, "ground_state": {"method": "r²SCAN", "program": "our DFT code", "energy_above_hull_meV_per_atom": 69, "magnetic_order": "none"}, "notes_on_the_results": {"notes": ["Within 1.5 eV of the Fermi level the density of states, per eV and atom and averaged over about 0.1 eV, is highest (0.55) at +1.40 eV. Within 1.5 eV of the Fermi level it is lowest (0.25) at −0.95 eV.", "The rest of the states lies in shells that aren't named, such as most elements' outer s, or in no orbital, as between the atoms. At the Fermi level it is so large that the named shells are a poor description. Most metals' empty p shells aren't projected on, so their neighbours' counts and shares take in part of that weight."]}, "run_times": {"this_property": ["Our DFT code, r²SCAN single point with density of states (4 atoms, 10×10×10 k-mesh, 18×18×18 k-mesh for the density of states): 85 s on 4 vCPUs (Intel Xeon)."]}}